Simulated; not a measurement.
{"formula": "Pu2Si2O7", "space_group": "C2/m", "property": "band gap", "method": {"name": "HSE06, without phonons or spin–orbit coupling", "program": "dft", "known_error": "We have no test on such magnets, and in our tests on four magnetic dioxides of actinides HSE06 missed the measured gap by 0.3 eV on average."}, "notes": ["Whether the gap is direct is judged in the zone of the magnetic cell, which is twice as large as the crystal's primitive cell and folds its bands.", "Spin–orbit coupling, which is left out, splits a partly filled f shell, and may change this gap markedly.", "The remaining notes are on the crystal's structure and ground state.", "A partly filled 5f shell has several states in r²SCAN, and a calculation can end in one that is up to 0.1 eV per atom above the lowest, with another gap and another ranking of the magnetic orders.", "r²SCAN puts the filled 5f levels of plutonium too high and the empty ones too low, so the real gap may be much wider than r²SCAN's, as it was by 1.5 to 2 eV in our tests of three dioxides.", "r²SCAN can choose the wrong magnetic order, or give one to a crystal that really has none."], "caution": "The crystal's structure or ground state is in some doubt; see the notes after the results.", "structure": {"cell": {"a": 7.195, "b": 9.232, "c": 4.75, "beta": 100.8}, "sites": [["Pu", "4g", 0, 0.3044, 0], ["Si", "4i", 0.2116, 0, 0.4178], ["O", "2c", 0, 0, 0.5], ["O", "4i", 0.3652, 0, 0.7165], ["O", "8j", 0.235, 0.1452, 0.2326]], "relaxed_in": "r²SCAN", "starting_structure": "a calculated one from the Alexandria database"}, "values": {"band_gap_eV": 3.42, "gap_type": "indirect, but nearly direct", "least_direct_gap_eV": 3.43, "band_gap_with_spin_orbit_eV": null}, "ground_state": {"method": "r²SCAN", "program": "dft", "energy_above_hull_meV_per_atom": 29, "band_gap_eV": 0.99, "band_gap_with_spin_orbit_eV": 0.85, "magnetic_order": "antiferromagnetic", "kind_of_order_is_decided_in_this_method": false}, "notes_on_the_results": {"notes": ["HSE06 with spin–orbit coupling isn't set up here for magnets. The change that the coupling makes in r²SCAN would leave a gap of 3.29 eV, but what it does to this partly filled shell there needn't hold in HSE06.", "The remaining notes are on the crystal's structure and ground state.", "The crystal lies 29 meV per atom above another structure of this formula, one built by analogy in space group P2_1/m.", "The ground state's moments on plutonium are the spins alone, without the orbital moments that spin–orbit coupling brings. The real moments on plutonium, and their order, may be quite different, or they may vanish.", "The magnetic order is undecided, since the lowest states are too close to rank with confidence.", "The gap depends on the order: in r²SCAN and on the same k-points, another state, with a net moment of 10.0 μB per formula unit, has a gap that is 0.16 eV narrower."]}, "run_times": {"this_property": ["HSE06 single point with band energies, 2 runs (22 atoms, 3×3×3 k-mesh, bands at 5 k-points, spin-polarised): 6.0 to 7.8 min each on 16 vCPUs (Intel Xeon).", "PBEsol+U single point, 2 runs (22 atoms, 2×2×2 k-mesh, spin-polarised): 12 to 29 s each on 4 vCPUs (Intel Xeon).", "PBEsol+U search for the lowest filling of the orbitals (22 atoms, 2×2×2 k-mesh, spin-polarised, light settings): 56 s on 4 vCPUs (Intel Xeon).", "Together these used 3.8 vCPU-hours."]}}